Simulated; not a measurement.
{"formula": "ScAl3N4", "space_group": "Cm", "property": "point defect", "of": {"defect": "interstitial N"}, "method": {"name": "HSE06 supercell at one k-point, with the atoms held where r²SCAN left them after a search in PBEsol, and corrected for its size", "program": "VASP 6.6.1, with our DFT code for the band gap and the permittivities, and pydefect 0.10.1 for the correction", "known_error": "This sort of defect wasn't checked systematically, but donors' levels deeper than 0.1 eV were 0.3 eV from measured ones on average, and anion vacancies' 0.5 eV."}, "notes": ["Charges from +3 to −3 were calculated, in a supercell of 72 atoms whose images lie 9.6 Å apart. There, at one mean-value k-point, away from Γ, VASP relaxed 24 defect structures with PBEsol, and then, with r²SCAN, the best at each charge that the defect held. A relaxation stops, often at its first step in the second functional, once it is predicted to gain under 4 meV more in the first or 8 meV in the second, and that gain is counted. One that runs out of steps may have up to 50 meV left. The size correction (after Kumagai and Oba) uses a static permittivity of 9.0 to 10.9 by axis.", "Each charge's spin was chosen in PBEsol, at a k-point that splits degenerate levels, so a higher one may be the true one. Only its likeliest places were calculated, so a lower one may have been missed. Only the nearest neighbours are listed, so longer bonds may be left out.", "The remaining notes are on the crystal's structure and ground state.", "The gap in r²SCAN is typically 20 to 30% too narrow, by our tests."], "caution": "Some of these results are doubtful; see the notes after them.", "values": {"host_band_gap_eV": 5.03, "stable_charges": null, "transition_levels": [{"charges": "+3/+2", "above_valence_band_eV": null, "below_conduction_band_eV": null}, {"charges": "+2/0", "above_valence_band_eV": null, "below_conduction_band_eV": null}, {"charges": "0/-1", "above_valence_band_eV": null, "below_conduction_band_eV": null}, {"charges": "-1/-3", "above_valence_band_eV": 4.39, "below_conduction_band_eV": 0.64}]}, "structure": {"cell": {"a": 11.564, "b": 3.205, "c": 5.596, "beta": 118.94}, "sites": [["Sc", "2a", 0, 0, 0], ["Al", "2a", 0.2402, 0, 0.8994], ["Al", "2a", 0.4946, 0, 0.4882], ["Al", "2a", 0.7479, 0, 0.4151], ["N", "2a", 0.052, 0, 0.6956], ["N", "2a", 0.3007, 0, 0.2941], ["N", "2a", 0.5628, 0, 0.2479], ["N", "2a", 0.7946, 0, 0.7943]], "relaxed_in": "r²SCAN", "starting_structure": "an ordered model of a disordered alloy, made by putting other elements into a structure from the Materials Project or the Crystallography Open Database and relaxing it with the learned potential PET-OMat"}, "ground_state": {"method": "r²SCAN", "program": "our DFT code", "energy_above_hull_meV_per_atom": 157, "magnetic_order": "none"}, "notes_on_the_results": {"notes": ["VASP then ran HSE06 on seven of the defect's structures and on the perfect cell, with the atoms held. Those are the states that were stable in r²SCAN or might become so, and the hybrid hasn't tested any other charge. The valence-band top is the perfect cell's highest level, moved by r²SCAN's step from its k-point to the true top, and the gap of 5.0 eV is HSE06's by our DFT code.", "The study in r²SCAN has these doubts. A separate search, for the crystal's doping limits, found this defect lower, with a formation energy at the valence-band top of 2.12 eV at a charge of +1. So which charges are stable isn't settled, nor is any level or energy that this undercuts. The hybrid ran only on its structures, so a level beside a charge of +2, +1 and 0 isn't settled here either.", "As the Fermi level rises through the gap, the defect's charge seems to go from +3 to +2, then 0, then −1, then −3. (+3/+2) isn't settled, and came out 0.16 eV above the valence-band top and 4.87 eV below the conduction-band bottom. (+2/0) isn't settled, and came out 1.55 eV above the valence-band top and 3.48 eV below the conduction-band bottom. It takes more than one electron at once, but there the charge +1 lies 0.06 eV higher, so near that a negative U isn't shown. (0/−1) isn't settled, and came out 2.64 eV above the valence-band top and 2.39 eV below the conduction-band bottom. (−1/−3) lies 4.39 eV above the valence-band top and 0.64 eV below the conduction-band bottom. It takes more than one electron at once (negative U), and there the charge −2 lies 0.20 eV higher.", "Counting from the valence-band top, the study from r²SCAN's energies, in the same gap, has (+3/+2) at 0.32 eV; (+2/+1) at 1.56 eV; (+1/0) at 1.57 eV; (0/−1) at 2.65 eV; (−1/−3) at 4.38 eV. Not all of that study's levels are settled.", "At a charge of −3, it has 4 Al at 1.97 to 2.16 Å, 2 Sc at 2.12 Å and 3 N at 2.34 to 2.38 Å. At a charge of −1, it has 1 N at 1.55 Å and 2 Al at 1.80 to 1.87 Å. At a charge of 0, with one unpaired electron and 63% of the atoms' spin on one N, it has 1 N at 1.41 Å. At a charge of +2, with one unpaired electron and 62% of the atoms' spin on one N, it has 1 N at 1.19 Å, and one Al atom has moved 0.8 Å away from it. At a charge of +3, it has 1 N at 1.14 Å, and one Al atom has moved 0.9 Å away from it.", "At a charge of +3, HSE06 leaves a force of 2.2 eV/Å, net of any in the perfect cell, on an atom, so that state might gain up to some tenths of an eV by relaxing.", "That near the valence-band top, and at so high a charge, (+3/+2) may not lie in the gap at all, given the error of the correction for the cell's size. Not every starting structure settled in the search for a distortion that traps a hole at a charge of −3, so a lower state at a charge of −2 may have been missed.", "HSE06 often makes so wide a gap too narrow, by a few tenths of an eV or, in the widest, by over 2 eV, so levels may lie further from one edge or both than is given, and one just inside the true gap may be missed."]}, "run_times": {"this_property": ["Our DFT code, r²SCAN single point (8 atoms, 96 k-points): 5 s on 4 vCPUs (AMD EPYC).", "Our DFT code, HSE06 single point with band energies (8 atoms, 72 k-points, bands at 6 k-points): 33 s on 16 vCPUs (AMD EPYC).", "Our DFT code, r²SCAN single point with band energies (8 atoms, 225 k-points, bands at 4 k-points): 9 s on 4 vCPUs (AMD EPYC).", "Our DFT code, r²SCAN DFPT Γ-point phonons, permittivity and Born charges with their ground state (8 atoms, 96 k-points, further k-points of its own for the field's response): 12 s on 16 vCPUs (AMD EPYC).", "pydefect, finite-size charge corrections, 40 runs: 2 to 3 s each on 4 vCPUs, summing to 88 s.", "Its runs, timed or not, include those on the perfect crystal, and the semilocal search for the defect's structures."]}}